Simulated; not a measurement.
{"formula": "Mg2CrTi3S8", "space_group": "R-3m", "property": "magnetocrystalline anisotropy and orbital moments", "method": {"name": "r²SCAN with spin–orbit coupling, in the projected form, by second variation, summed by tetrahedra", "program": "dft", "known_error": "On 20 ferromagnetic metals in our tests, given their measured structures and orders, it had the measured easy direction for 16 and the anisotropy constant within a factor of two for 10, but another order can reverse its sign. r²SCAN has no unique form for spins that can tilt. On 60 random magnets with small cells, in the DFT code but with smearing, older PAW data and coarser k-meshes, the spin–orbit part in its multicollinear form, which we trust less, differed from the projected form's by a median of 21%, and had the other sign for 6. In the projected form, second variation came within 10% of self-consistent runs for 56 of the 58 of those that had both."}, "notes": ["The anisotropy field is 2K/M, the magnetic hardness is √(K/μ₀M²), and the bound on the energy product is for a coercivity as large as that field.", "The anisotropy is for 0 K, and includes the dipolar energy. We haven't tested the orbital moments against measurements.", "An element's sites are numbered as they come in the structure.", "The remaining notes are on the crystal's structure and ground state.", "Without a U, r²SCAN can turn an insulating sulfide or selenide with moments into a metal, as r²SCAN did GaV₄S₈ in our tests, though most such metals had no gap in HSE06 either.", "r²SCAN can give a metal moments that are too large, or that the real one lacks, and can choose the wrong order."], "caution": "The crystal's structure or ground state is in some doubt; see the notes after the results.", "values": {"anisotropy_constant_MJ_per_m3": 0.062, "anisotropy_energy_meV_per_magnetic_atom": 0.027, "easy_axis": "c", "direction_is_clear_of_the_k_point_error": true, "anisotropy_field_T": 0.61, "magnetic_hardness_parameter": 1.1, "bound_on_the_energy_product_kJ_per_m3": 13, "spin_magnetisation_T": 0.25, "orbital_moments_μB": {"spins along c": {"Cr": -0.019, "Ti": -0.02}, "spins along a": {"Cr": -0.017, "Ti": -0.014}}}, "structure": {"cell": {"a": 7.257, "c": 18.107}, "sites": [["Mg", "6c", 0, 0, 0.3747], ["Cr", "3a", 0, 0, 0], ["Ti", "9d", 0.5, 0, 0.5], ["S", "6c", 0, 0, 0.2412], ["S", "18h", 0.1518, 0.8482, 0.0853]], "relaxed_in": "r²SCAN", "starting_structure": "a calculated one from the Materials Project"}, "ground_state": {"method": "r²SCAN", "program": "dft", "energy_above_hull_meV_per_atom": 61, "magnetic_order": "ferromagnetic", "kind_of_order_is_decided_in_this_method": false}, "notes_on_the_results": {"notes": ["Spin–orbit coupling is added to the collinear state by second variation. In r²SCAN the spin moments within atomic spheres are Cr 2.94, Ti 0.78, S2 −0.04 μB. The magnetic atoms are taken to be those of Cr and Ti.", "The easy axis is c. Spins at right angles to it, along a, cost 0.0266 meV per magnetic atom more, so K = 0.062 MJ/m³, to within about 0.002 from the k-points and how they are summed.", "In meV per magnetic atom, the energy along a less that along c is made of +0.0201 from spin–orbit coupling in second variation with smearing, +0.0018 from removing the smearing and +0.0047 from the dipolar fields between the atoms (without a sample's shape). Half the change in each element's spin–orbit energy is Mg +0.0001, Cr +0.0097, Ti +0.0080, S +0.0022. That splits what two elements cause together equally between them, and would add up to the first part if second order were exact.", "Orbital moments are means over a site's atoms, projected on orthogonalised (Löwdin) atomic orbitals, in second variation, and positive where parallel to the atom's spin.", "The dipolar part is summed over the spin density of the run without spin–orbit coupling. It leaves out each atom's field on itself, taking an atom to be all the points that lie nearest to it. With touching spheres as the atoms, it would be +0.0040 meV per magnetic atom, in place of +0.0047.", "In its projected form, r²SCAN sees the spin density only along the direction that is being tested, so a tilt of the spins away from that direction has no exchange field.", "The finest k-mesh has 1,000 points. The directions' energies are summed on it by tetrahedra, which have no smearing but converge more slowly with the k-mesh. The density, the spin and orbital moments and the elements' shares have a Gaussian smearing of 0.1 eV. The PAW data and the cutoff, of 528 eV, are the defaults of the DFT code.", "The remaining notes are on the crystal's structure and ground state.", "The magnetic order is undecided, since the lowest states are too close to rank with confidence."]}, "run_times": {"this_property": ["r²SCAN single point (14 atoms, 5×5×5 k-mesh, spin-polarised): 25 s on 4 vCPUs (Intel Xeon).", "NumPy and SciPy, dipolar sum over the spin density: 9 s on 4 vCPUs (Intel Xeon).", "r²SCAN single point with force-theorem magnetic anisotropy, continued from the converged state (14 atoms, 5×5×5 k-mesh, 10×10×10 k-mesh for the non-self-consistent bands, spin-polarised): 2.5 min on 4 vCPUs (Intel Xeon).", "Together these used 12 vCPU-minutes."]}}